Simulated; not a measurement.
{"formula": "MgSO4", "space_group": "Pnma", "property": "Bader charges", "method": {"name": "r²SCAN, with Bader's analysis of the density", "program": "our DFT code", "known_error": "In our tests on over 100 crystals, our DFT code's and VASP's mean charges of an element differed by 0.01 e in the median, and by about 0.3 e at most, in perchlorates, where our DFT code's match a calculation with all the electrons."}, "notes": ["A Bader charge is not an oxidation state: in a salt it's usually smaller, and in an alloy it also counts how the atoms share the space.", "Our own script averages the atoms' charges, and gives any maximum of the density on a bond between two like atoms of a non-metal or metalloid to those atoms.", "The remaining notes are on the crystal's structure and ground state.", "The gap in r²SCAN is typically 20 to 30% too narrow, by our tests."], "values": {"mean_charges_e": {"Mg": 1.79, "S": 4.13, "O": -1.48}, "mean_basin_volumes_Å3": {"Mg": 4.9, "S": 3.3, "O": 14.9}}, "structure": {"cell": {"a": 8.611, "b": 6.66, "c": 4.756}, "sites": [["Mg", "4a", 0, 0, 0], ["S", "4c", 0.1788, 0.25, 0.476], ["O", "4c", 0.1244, 0.25, 0.7728], ["O", "4c", 0.3529, 0.25, 0.4613], ["O", "8d", 0.1249, 0.0674, 0.3367]], "relaxed_in": "r²SCAN", "starting_structure": "a measured one from the Crystallography Open Database"}, "ground_state": {"method": "r²SCAN", "program": "our DFT code", "energy_above_hull_meV_per_atom": 5, "magnetic_order": "none"}, "notes_on_the_results": {"notes": ["The remaining notes are on the crystal's structure and ground state.", "The crystal lies 5 meV per atom above another structure of this formula, a measured one (COD 2300128) in space group Cmcm."]}, "run_times": {"this_property": ["Our DFT code, r²SCAN single point with Bader charges (24 atoms, 144 k-points): 34 s on 4 vCPUs (AMD EPYC)."]}}